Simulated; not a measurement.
{"formula": "TiPdSn", "space_group": "P6_3/mmc", "property": "relaxed structure and formation energy", "method": {"name": "r²SCAN", "program": "dft", "known_error": "On alloys and other crystals with few anions or none in our tests, it missed measured formation enthalpies by 0.05 eV per atom and volumes by 1.5% on average. Its competing phases and elements may have used any of our builds. Put on one zero, their energies agreed within 0.13 meV per atom in nine of ten, but about one magnetic run in fifty ended in another state."}, "notes": ["A learned potential took the relaxation's first steps, and DFT finished it. No distortion of lower symmetry was looked for, except any that an order of spins or orbitals brings, so the crystal may be unstable against one.", "The values with spin–orbit coupling rest on a further run, with no atom moved and the spins started along c. All the others leave it out.", "The hull is built from a list of measured and predicted phases of these elements, in the same method. Most of those were relaxed by a learned potential and then loosely by DFT, which in a few left the potential's cell as it was.", "In our tests the cohesive energies of 22 transition metals missed by 0.4 eV per atom on average, and a compound carries its elements' errors in proportion.", "The states at the Fermi level are averaged over about 0.1 eV.", "The formation energy is relative to ω-Ti (lower in r²SCAN than its usual form), fcc Pd (ferromagnetic in r²SCAN, unlike the real metal; the moments lower that metal by about 10 meV per Pd atom) and grey Sn.", "r²SCAN puts grey tin, the reference for Sn, about 0.1 eV per atom too far below white tin, the metal (against the real difference in Mehl et al., arXiv:2010.07168). So a metal's formation energy can be about 0.1 eV too high for each Sn atom, as our fit to measured intermetallics also finds, with a wide scatter. That changes its energy above the hull only where elemental Sn is a competing phase.", "A non-collinear magnetic order, of which none was calculated, may be lower."], "caution": "Some of these results are doubtful; see the notes after them.", "structure": {"cell": {"a": 4.572, "c": 5.871}, "sites": [["Ti", "2a", 0, 0, 0], ["Pd", "2c", "1/3", "2/3", 0.25], ["Sn", "2d", "1/3", "2/3", 0.75]], "relaxed_in": "r²SCAN", "before_relaxation": {"source": "a calculated one from the Open Quantum Materials Database", "space_group": "P6_3mc", "cell": {"a": 4.456, "c": 6.455}, "sites": [["Ti", "2a", 0, 0, 0], ["Pd", "2b", "1/3", "2/3", 0.1702], ["Sn", "2b", "1/3", "2/3", 0.7572]]}}, "values": {"formation_energy_eV_per_atom": -0.543, "energy_above_hull_meV_per_atom": 92, "cohesive_energy_eV_per_atom": 4.56, "band_gap_eV": 0.0, "states_at_fermi_level_per_eV_per_atom": 0.56, "unenhanced_sommerfeld_coefficient_mJ_per_K2_per_mol_of_atoms": 1.33, "density_g_per_cm3": 8.53, "volume_Å3_per_atom": 17.71, "magnetic_order": "antiferromagnetic", "kind_of_order_is_decided_in_this_method": true, "net_moment_μB_per_formula_unit": 0.0, "formation_energy_with_spin_orbit_eV_per_atom": -0.54, "band_gap_with_spin_orbit_eV": 0.0, "states_at_fermi_level_with_spin_orbit_per_eV_per_atom": 0.56, "dimensions_of_bonding": 3, "is_polar": false, "nearest_neighbours_Å": {"Pd–Sn": 2.64, "Ti–Ti": 2.94}, "neighbours": {"Ti": "2 Ti at 2.94 Å, 6 Pd at 3.02 Å and 6 Sn at 3.02 Å", "Pd": "5 Sn (3 at 2.64 and 2 at 2.94 Å) and 6 Ti at 3.02 Å", "Sn": "5 Pd (3 at 2.64 and 2 at 2.94 Å) and 6 Ti at 3.02 Å"}, "shortest_distances_of_other_pairs_Å": {"Pd–Pd": 3.95, "Sn–Sn": 3.95}, "lowest_mixture_of_other_formulas": [{"formula": "Pd2TiSn", "space_group": "Fm-3m", "share_of_atoms": 0.606, "formation_energy_eV_per_atom": -0.607, "structure_is_from": "the Materials Project"}, {"formula": "Ti6Sn5", "space_group": "P6_3/mmc", "share_of_atoms": 0.333, "formation_energy_eV_per_atom": -0.397, "structure_is_from": "the Materials Project"}, {"formula": "PdSn", "space_group": "Pnma", "share_of_atoms": 0.061, "formation_energy_eV_per_atom": -0.503, "structure_is_from": "the Materials Project"}], "energy_above_that_mixture_meV_per_atom": -12}, "notes_on_the_results": {"notes": ["The crystal's relaxation began in space group P6_3mc with 6 atoms in the primitive cell, and ended within 0.03 Å of the higher symmetry of space group P6_3/mmc.", "The crystal lies 92 meV per atom above another structure of this formula, one from the Materials Project in space group F-43m. That structure has a formation energy of −0.635 eV per atom and 19.6 Å³ per atom, and is listed with 3 atoms in its primitive cell. On its own mesh of k-points, that structure's gap is 0.6 eV in r²SCAN (a full calculation, which looks between those k-points, may find it up to 1 eV narrower, or closed).", "Only some starts reach its moments, and DFT often gives such a metal moments that the real one lacks, so this one's may not be real.", "In its magnetic order, a distortion strains the crystal by up to 0.6% and shifts atoms by up to 0.01 Å, which is averaged out in the structure that is given."]}, "run_times": {"relaxation_and_ground_state": ["The learned potential PET-MAD, first guess at the structure, which DFT may not use (6 atoms): 9 s on 4 vCPUs (AMD EPYC).", "r²SCAN single point, 20 runs: from 7 s (6 atoms, 8×8×8 k-mesh, light settings) to 56 s (12 atoms, 192 k-points, spin-polarised, light settings) on 4 vCPUs (Intel Xeon), summing to 7.7 min.", "r²SCAN single point, 7 runs (12 atoms, spin-polarised, light settings): from 16 s (192 k-points) to 65 s (256 k-points) on 16 vCPUs (Intel Xeon), summing to 4.0 min.", "r²SCAN relaxation (6 atoms, 486 k-points, 5 steps): 20 s on 4 vCPUs (Intel Xeon).", "r²SCAN relaxation, 9 runs (spin-polarised): from 26 s (6 atoms, 448 k-points, 8 steps) to 80 s (12 atoms, 168 k-points, 14 steps) on 16 vCPUs (Intel Xeon), summing to 6.9 min.", "r²SCAN single point with band energies (12 atoms, 576 k-points, bands at 180 k-points, spin-polarised): 2.0 min on 16 vCPUs (Intel Xeon).", "r²SCAN single point with density of states (12 atoms, 108 k-points, 864-point k-mesh for the density of states, spin-polarised): 58 s on 16 vCPUs (Intel Xeon).", "r²SCAN+SOC single point with density of states (12 atoms, 108 k-points, 864-point k-mesh for the density of states): 2.1 min on 16 vCPUs (Intel Xeon).", "Together these used 4.8 vCPU-hours."]}}